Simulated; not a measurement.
{"formula": "CaHfZn", "space_group": "P4/nmm", "property": "orbital make-up of the electronic states", "method": {"name": "r²SCAN, with Löwdin's projections of the states", "program": "our DFT code", "known_error": "In our tests on 61 crystals, our DFT code and VASP agreed within 0.05 eV on a centre and 1 point on a share nine times in ten, but another choice of orbitals often changes a share by 10 to 60% of itself, and typically moves a centre by 0.1 eV, or by 0.3 for an early metal's d and 0.7 for a metal's p."}, "notes": ["Our DFT code projects the states on free atoms' orbitals, made orthogonal by Löwdin's method, and our own script averages over energy, so counts and shares are approximate.", "A shell's centre is the mean energy of the middle 80% of its filled states, over all its element's atoms, and its marks are the means around their 10% and 90% points. Its count includes its share of the bonds, so a formally empty shell has one too.", "In our tests against measurement (in arXiv:1505.05245 and arXiv:2007.11150), r²SCAN put the d states of Zn and Cd 1.6 to 3.2 eV too high.", "Energies are from the Fermi level, and states are counted down to −17 eV. A shell may have gaps between its marks, so its centre is a mean and needn't be a level. Weight in a distant band can pull a mark far out, and the centre too.", "Densities of states are of both spins, and are converged to about 5%, except beside narrow peaks and in dips. Those at the Fermi level are averaged over about 0.1 eV, so beside a steep edge they take in its tail.", "The rest of the states lies in shells that aren't named, such as most elements' outer s, or in no orbital, as between the atoms. Most metals' empty p shells aren't projected on, so their neighbours' counts and shares take in part of that weight.", "The empty d shell of Ca is projected on for the shares, and not for the counts.", "The d shell of Ca is wide enough to take in part of the neighbours' states, so its weight at the Fermi level can be too high.", "These states are calculated without spin–orbit coupling, which would split Hf 5d."], "caution": "The crystal's structure or ground state is in some doubt; see the notes after the results.", "structure": {"origin_choice": 2, "cell": {"a": 3.461, "c": 12.051}, "sites": [["Ca", "2c", 0.25, 0.25, 0.1345], ["Hf", "2c", 0.25, 0.25, 0.4213], ["Zn", "2c", 0.25, 0.25, 0.6982]], "relaxed_in": "r²SCAN", "starting_structure": "a calculated one from the Open Quantum Materials Database"}, "values": {"filled_shells": {"Hf 5d": {"electrons_per_atom": 3.3, "centre_eV": -1.6, "lower_mark_eV": -4.4, "upper_mark_eV": -0.3}, "Zn 3d": {"electrons_per_atom": 9.9, "centre_eV": -7.24, "lower_mark_eV": -7.4, "upper_mark_eV": -7.1}}, "states_at_the_fermi_level_per_eV_per_atom": 0.68, "mean_states_per_eV_per_atom_in_ranges_from_the_fermi_level": {"−1.5 to 0 eV": 0.83, "−0.3 to 0 eV": 0.94, "0 to 0.3 eV": 0.63, "0 to 1.5 eV": 0.72}, "shares_at_the_fermi_level_percent": {"Hf 5d": 44, "Ca 3d": 25, "Zn 3d": 1, "the rest": 30}, "states_at_the_fermi_level_per_eV_per_atom_of_its_element": {"Ca 3d": 0.51, "Hf 5d": 0.9, "Zn 3d": 0.011}}, "ground_state": {"method": "r²SCAN", "program": "our DFT code", "energy_above_hull_meV_per_atom": null, "magnetic_order": "antiferromagnetic"}, "notes_on_the_results": {"notes": ["Within 1.5 eV of the Fermi level the density of states, per eV and atom and averaged over about 0.1 eV, is highest (1.04) at the upper end of that range. Within 1.5 eV of the Fermi level it is lowest (0.57) at +0.50 eV.", "The remaining notes are on the crystal's structure and ground state.", "The spin density's absolute value adds up to 0.40 μB per formula unit, and the moments within atomic spheres, without their signs, to 0.08. Before it's relaxed, this state lies 1.5 meV per atom below the one without spin, and 1.4 on a finer k-mesh. Another pattern of the spins is too close in energy to rank, so the pattern is in doubt, and with it the bands near the Fermi level. DFT often gives a metal weak moments that the real one lacks, so this one's may not be real.", "A further run with spin–orbit coupling ended with markedly other moments than the ground state's, which may or may not be the coupling's doing.", "The energy above the hull has no value, since the competing phases weren't searched for spins that no one atom holds, which could lower them too. The crystal's state without spin lies at least 67 meV per atom above the hull, by our list of measured and predicted phases in the same method, and perhaps much more."]}, "run_times": {"this_property": ["Our DFT code, r²SCAN single point with density of states, 2 runs (6 atoms, 300 k-points, 2,166-point k-mesh for the density of states, spin-polarised): 3.6 to 4.2 min each on 4 vCPUs (Intel Xeon).", "Our DFT code, r²SCAN single point with density of states, 2 runs (6 atoms, 300 k-points, 2,166-point k-mesh for the density of states, spin-polarised): 2.2 to 2.3 min each on 16 vCPUs (Intel Xeon).", "Together these used 1.7 vCPU-hours.", "Of these, the runs added for the analysis of the shells (methods run: r²SCAN) used 54 vCPU-minutes.", "Of these, the runs added for the analysis of the Fermi level (methods run: r²SCAN) used 49 vCPU-minutes.", "A calculation may also rest on runs that weren't added for it."]}}